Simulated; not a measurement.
{"film": "amorphous Ga₂O₃", "defect": "an oxygen vacancy", "method": "Plane-wave PAW DFT in VASP 6.6.1, with the potentials In_d, Ga_d_GW, Zn, O and H, at 450 eV, in a periodic amorphous cell of about 72 metal atoms, made self-consistent at the one k-point (¼, ¼, ¼). Each run begins with a rough one in PBEsol, which in a charged cell gives a BRMIX warning, as it starts from neutral atoms. Every run is a single point at a structure that r²SCAN relaxed in our DFT code, in a cell that a learned potential had quenched. A defect's structure is a minimum from a search about one site. It needn't be the lowest there, nor its charge the stable one. The cell has one defect for about 100 O, and a uniform background cancels any charge. Its O are matched to the perfect film's by the least movement, which also names any vacant site, and a distance from the defect is from the nearest of that site and its H. r²SCAN and LAK are meta-GGAs, and HSE06 is a screened hybrid. A quadrupole coupling, as NMR sees it, is C_Q = eQV_zz/h, where V_zz is the largest principal value in size of the electric field gradient at the nucleus, with the atoms at rest and no spin. η is that tensor's asymmetry, from 0 to 1, and near 1 the sign of C_Q means little. Q is 2.85783 for ²H, −25.58 for ¹⁷O, 772 for ¹¹⁵In, 107 for ⁷¹Ga and 122 for ⁶⁷Zn, in mb (Pyykkö, Mol. Phys. 116, 1328, 2018), the last good to 8%. The cores are frozen, so their polarisation is left out. The atoms described are any H, any hydroxyl's O, the nearest metal to any H on metal and, where electrons are trapped, the nearby metal or pair of metals whose spheres gain most s electrons in r²SCAN. Beside an H, those must also match the metals that hold the electrons in our DFT code. If that leaves no O or no metal, the most changed one is added, which is that within 4 Å whose 1s level the defect moves most, up or down. In, Ga and Zn count as bonded to O within 2.65, 2.35 and 2.5 Å, and to H within 2.45, 2.2 and 2.25, and H to O within 1.3.", "film's_making": "The film is modelled by 8 cubic, periodic and stoichiometric cells of 180 atoms, with no surface and no hydrogen of their own. A learned potential cooled each from a melt, at 10 K/ps from 1,900 to 700 K, at no pressure. r²SCAN relaxed the cells to zero pressure, though a cube keeps a shear stress of about 1 GPa, and aged them: it put a vacancy (neutral, and +2) or a proton at each O, or a hydride beside each metal atom, relaxed, undid that and relaxed again, and kept any form that was over 0.04 eV lower with no O–O or metal–metal bond. A wider search can still find lower ones. A sputtered or ALD film isn't made so, and its structure may differ.", "known_errors": "Against PySCF's r²SCAN with all electrons in 11 small molecules, the gradients at In, Ga and Zn were on average 10 to 12% too small with the usual potentials, and 2 to 4% with semicore ones, which free the next s and p shells. With either they were about 4% too small at O, and 3% too large at H. In four cells of amorphous InGaZnO₄, semicore potentials raised In's by 10%, Ga's by 9% and Zn's by 4%. No value here is corrected for that. In five defects' cells with the usual potentials, a cutoff of 600 eV or four k-points moved an element's in r²SCAN by under 1% on average. No larger cell was tried, and no second code has repeated a film.", "lab_check": "Against seven measured couplings of Zn, Ga and O in crystalline oxides and hydroxides, r²SCAN's median miss was 20%, which misses our bar of 15%, LAK's 20% and HSE06's 18%. r²SCAN's were 20 to 26% too small at three Ga, 43% at the one Zn, and up to 17% too large at three O. With semicore potentials, which we tried afterwards, its median miss was 18%. We found none at In or H, or in a film.", "series": "Quadrupole couplings: oxygen vacancies in amorphous Ga₂O₃", "cell": {"name": "cell 3, site 165", "atoms_with_no_defect": "Ga72 O108", "side_Å": 12.74, "film's_density_g/cm³": 5.26}, "charge": "+2", "metals_about_the_vacant_site_in_the_perfect_film": "Ga3", "atoms_within_4_Å_of_the_defect_or_described_below,_by_their_numbers_in_this_cell,_xyz_in_Å": "the vacant site: 0.00 0.00 0.00; O 167: 1.36 0.38 0.91; Ga 68: -0.17 0.98 1.74; Ga 54: -1.70 -0.81 -0.97; O 78: -0.51 -2.21 -0.38; O 75: -0.50 -0.05 -2.32; O 135: -1.87 0.12 1.80; Ga 50: 2.64 0.40 -0.36; O 177: 1.61 1.90 -1.39; O 83: -2.70 0.76 -0.69; O 77: -1.11 2.46 1.14; O 147: 2.30 -0.98 -1.59; Ga 26: 1.07 -2.42 -1.36; Ga 30: 0.30 1.59 -2.58; O 170: 0.49 0.12 3.23; Ga 2: 2.42 -0.43 2.29; O 140: -0.97 -2.37 2.45; O 136: -3.21 -1.77 -0.16; Ga 8: -2.90 1.69 1.54; O 91: -1.12 2.73 -2.22; Ga 31: -1.04 -3.42 0.99; O 93: 1.89 -2.18 2.36; O 102: -2.40 -1.70 -2.67; Ga 51: -2.78 1.96 -2.06", "nuclei": [{"nucleus": "¹⁷O of atom 78", "is": "the most changed O within 4 Å", "neighbours_(and_how_many_O_each_metal_has)": "Ga at 1.87 Å (4 O), Ga at 1.91 Å (4 O), Ga at 1.93 Å (5 O)", "from_the_defect_Å": 2.3, "in_the_perfect_film": "Ga at 1.86 Å (4 O), Ga at 1.89 Å (5 O), Ga at 2.09 Å (5 O)", "moved_from_there_Å": 0.57, "in_the_perfect_film_in_r²SCAN": {"C_Q_MHz": 6.32, "η": 0.34}, "C_Q_MHz": {"r²SCAN": 6.57, "LAK": 6.19, "HSE06": 6.78}, "η": {"r²SCAN": 0.19, "LAK": 0.21, "HSE06": 0.19}}, {"nucleus": "⁷¹Ga of atom 68", "is": "the most changed metal within 4 Å", "neighbours": "O at 1.84, 1.85, 1.85 and 1.90 Å; nearest metal Ga at 2.82 Å", "from_the_defect_Å": 2.01, "in_the_perfect_film": "O at 1.82, 1.82, 1.88, 1.98 and 2.19 Å; nearest metal Ga at 2.90 Å", "moved_from_there_Å": 0.18, "in_the_perfect_film_in_r²SCAN": {"C_Q_MHz": 21.5, "η": 0.96}, "C_Q_MHz": {"r²SCAN": 31.1, "LAK": 31.3, "HSE06": 32.0}, "η": {"r²SCAN": 0.62, "LAK": 0.61, "HSE06": 0.63}}], "other_atoms_within_4_Å": {"columns": "the atom (and its neighbours), its distance from the defect in Å, C_Q in MHz in the perfect film in r²SCAN, the same here in r²SCAN, LAK and HSE06, and η here in r²SCAN", "rows": ["O 167 (Ga3) 1.68 4.36 -4.90 -4.60 -5.05 0.93", "Ga 54 (5 O) 2.12 -23.6 26.4 26.6 27.3 0.29", "O 75 (Ga3) 2.37 5.70 5.59 5.30 5.73 0.32", "O 135 (Ga3) 2.60 5.10 4.29 4.05 4.45 0.59", "Ga 50 (5 O) 2.70 14.9 -26.5 -26.8 -27.4 0.80", "O 177 (Ga3) 2.85 3.76 4.05 3.73 4.20 0.41", "O 83 (Ga3) 2.89 -2.54 -3.60 -3.49 -3.70 0.96", "O 77 (Ga3) 2.93 5.82 5.57 5.19 5.76 0.73", "O 147 (Ga3) 2.96 5.63 6.65 6.25 6.83 0.30", "Ga 26 (4 O, was 5 O) 2.97 18.1 18.5 18.4 18.9 0.68", "Ga 30 (4 O) 3.05 -7.5 11.7 11.7 12.1 0.85", "O 170 (Ga4, was Ga3) 3.27 5.98 3.45 3.22 3.55 0.55", "Ga 2 (5 O, was 4 O) 3.36 -16.3 9.5 9.6 10.0 0.68", "O 140 (Ga3) 3.54 6.08 5.94 5.54 6.14 0.48", "O 136 (Ga3) 3.67 3.28 2.98 2.79 3.02 0.58", "Ga 8 (5 O) 3.69 18.8 19.3 19.6 19.8 0.81", "O 91 (Ga3) 3.70 5.51 5.53 5.06 5.79 0.14", "Ga 31 (4 O) 3.71 15.3 16.9 16.8 17.3 0.64", "O 93 (Ga3) 3.73 5.80 -5.46 -5.19 -5.62 0.88", "O 102 (Ga4, was Ga3) 3.98 5.12 3.29 3.10 3.38 0.49", "Ga 51 (4 O) 3.98 -12.3 -7.7 -7.8 -8.1 0.69"]}, "run_times": ["r²SCAN ground state, with core levels and field gradients, in VASP, 2 runs (179 to 180 atoms): 475 to 669 s each on 16 vCPUs (AMD EPYC, Intel Xeon).", "LAK ground state, with core levels and field gradients, in VASP (179 atoms): 1,009 s on 16 vCPUs (AMD EPYC).", "HSE06 ground state, with core levels and field gradients, in VASP (179 atoms): 3,179 s on 16 vCPUs (Intel Xeon)."]}